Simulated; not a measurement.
{"subject": "Diffusion of B as an interstitial, or on a site beside an interstitial Si atom, at charge 0, along the Σ13 (510)[001] symmetric tilt boundary of Si (diamond)", "series": ["Interstitials diffusing along the Σ13 (510)[001] symmetric tilt boundary of Si (diamond), in which the moving element or its charge changes", "Diffusion of B as an interstitial, or on a site beside an interstitial Si atom, at charge 0, along grain boundaries of Si (diamond), in which the boundary changes"], "method": "Plane-wave PAW r²SCAN, at a cutoff of 300 eV, with no spin–orbit coupling, zero-point energy, tunnelling or entropy. The periodic cell has 232 sites and one defect, 10.9 Å from its images. Its size is fixed, as are the atoms at its second boundary, 15.7 Å away. The perfect crystal's cell has 216 sites, and meshes that are about as dense. A learned potential proposed the defect's forms and the hops between them, some of several atoms at once, within about 4.5 Å of the boundary. An optimiser of ours then relaxed on r²SCAN's forces the forms that might be lowest, and the forms and saddles of the lowest routes, aiming at 0.03 eV/Å, on 4 k-points and with a Gaussian smearing of 0.01 eV. Hops in which atoms pass from site to site in a ring round the cell were left out. Each relaxed hop was traced from end to end, in steps that move no atom by more than about 0.7 Å, so a short one may have no points but its ends and its top. No frequencies were calculated. Each energy is a single point on 4 k-points, with a search for lower electronic states, extrapolated from a smearing of 0.01 eV. In the hybrids that search is the program's lighter one. The other methods are such single points on r²SCAN's deciding structures, on 4 k-points, scaled to their own volume of Si: HSE06 (300 eV, lengths × 0.999), DD-PBE0 (300 eV, lengths × 1.0024) and PBEsol (300 eV, lengths × 0.9978). Lengths, charges and moments are r²SCAN's. DD-PBE0 is a dielectric-dependent hybrid, whose share of exact exchange, 0.085, is one over r²SCAN's electronic permittivity of the host. Levels are means over the k-points, counted from the perfect crystal's valence edge. One with little share near the defect is the host's. A route is a chain of hops that carries B on without end, at least partly along the named direction, and its migration barrier is its highest point over that defect's lowest form. A guest and its vacancy or extra atom travel together, within about half the cell's width, so routes on which they part are left out. Each migration barrier counts from the lowest state in its own cell, so where the boundary binds the mover it can have a higher one than the crystal and still carry more.", "known_errors": "In random cases with a gap, a second search, twice as hard and on another potential, changed the easiest direction's value by 0.14 eV on average (10% of the mean value), and by over 0.1 eV in 2 of 12, and the other direction's by 0.05 eV on average (3% of the mean value), and by over 0.1 eV in 1 of 10. In tests, mostly of metals' grain boundaries, a new search in a cell of about twice the area changed the easiest direction's value by 0.15 eV on average (8% of the mean value), and by over 0.1 eV in 7 of 12, and the other direction's by 0.13 eV on average (6% of the mean value), and by over 0.1 eV in 3 of 11. One ordered boundary or interface at 0 K isn't a real one, which is more disordered and has many routes.", "lab_check": "Too few measurements could be compared to pass or fail our migration barriers in semiconductors. The mean error of r²SCAN was 1.39 eV for 5 activation energies of guests in polycrystalline Si, two of them of one guest (51% of their size, with 4 of ours too low). A dopant's measured one includes the cost of forming the defect that carries it, which a migration barrier doesn't. Counted instead from the dopant on its site, as we did only afterwards, As's two values are 30 and 33% too low.", "clean_boundary": {"method": "r²SCAN", "crystal": "diamond", "sigma": 13, "disorientation_deg": 22.62, "energy_J_m2": 0.705, "excess_volume_A": 0.25, "work_of_separation_J_m2": 2.79, "roomiest_hole_radius_A": 2.68, "roomiest_hole_radius_in_the_bulk_A": 2.36, "repeat_in_coincidence_cells": 1, "found_by": "A search of 2,244 trials on interatomic potentials, ranked by the learned PET-MAD, varied the grains' slide, the boundary's number of atoms and its repeat, at the crystal's composition. r²SCAN relaxed the lowest candidates, and this is the lowest of those that ended soundly, or the simplest that ties with it. Another form lies within 3% of its energy.", "parted_faces": "That work of separation is to the faces that its cut leaves. "}, "gap_of_the_perfect_crystal_eV": {"r²SCAN": 0.77, "HSE06": 1.13, "DD-PBE0": 0.99, "PBEsol": 0.47}, "doubts": ["Some of these results are doubtful; see the notes after them."], "in_the_perfect_crystal": [{"defect": "B as an interstitial, or on a site beside an interstitial Si atom", "searched": {"PET-MAD": {"starts": 104, "forms": 9, "paths": 348}, "r²SCAN": {"forms": 4, "paths": 3, "further_tops_looked_at": 17}}, "forms": [{"form": "A", "B": {"neighbours_A": {"Si": [2.02, 2.09, 2.24, 2.25, 2.25]}, "next_atom_beyond_those_A": 3.74, "Voronoi_volume_A3": 14.6, "from_the_nearest_Si_site_A": 0.06, "Bader_charge_e": -1.57, "moment_muB": 0.0}, "Si_atom_farthest_off_a_site": {"neighbours_A": {"B": [2.02]}, "next_atom_beyond_those_A": 2.5, "Voronoi_volume_A3": 14.7, "from_the_nearest_Si_site_A": 1.96}, "B_to_that_A": 2.02, "host_atoms_well_off_their_sites": 1, "levels": {"r²SCAN": {"highest_filled": {"eV": 0.93, "share_near_the_defect": 0.15}, "lowest_empty": {"eV": 1.0, "share_near_the_defect": 0.19}}, "HSE06": {"highest_filled": {"eV": 1.29, "share_near_the_defect": 0.16}, "lowest_empty": {"eV": 1.36, "share_near_the_defect": 0.18}}}, "over_the_lowest_form_eV": {"r²SCAN": 0.0}}, {"form": "B", "B": {"neighbours_A": {"Si": [1.85, 1.94, 1.94]}, "next_atom_beyond_those_A": 3.24, "Voronoi_volume_A3": 16.5, "from_the_nearest_Si_site_A": 1.16, "Bader_charge_e": -2.13, "moment_muB": 0.32}, "levels": {"r²SCAN": {"highest_filled": {"eV": 0.52, "share_near_the_defect": 0.42}, "lowest_empty": {"eV": 0.77, "share_near_the_defect": 0.3}, "cell_moment_muB": 1.0}}, "over_the_lowest_form_eV": {"r²SCAN": 0.09}}, {"form": "C", "B": {"neighbours_A": {"Si": [2.19, 2.19, 2.19, 2.31, 2.31, 2.31]}, "next_atom_beyond_those_A": 3.33, "Voronoi_volume_A3": 14.3, "from_the_nearest_Si_site_A": 2.23, "Bader_charge_e": -0.76, "moment_muB": 0.28}, "levels": {"r²SCAN": {"highest_filled": {"eV": 0.09, "share_near_the_defect": 0.41}, "lowest_empty": {"eV": 0.71, "share_near_the_defect": 0.33}, "cell_moment_muB": 1.0}}, "over_the_lowest_form_eV": {"r²SCAN": 0.19}}], "main_hops": [{"hop": 1, "between_forms": ["B", "A"], "atoms_that_move_A": [["Si", 1.66], ["B", 1.13]], "B_at_the_top": {"neighbours_A": {"Si": [1.92, 1.97, 2.04]}, "next_atom_beyond_those_A": 2.77, "Voronoi_volume_A3": 17.5, "Bader_charge_e": -1.81, "moment_muB": 0.12}, "levels": {"r²SCAN": {"highest_filled": {"eV": 0.24, "share_near_the_defect": 0.54}, "lowest_empty": {"eV": 0.6, "share_near_the_defect": 0.49}, "cell_moment_muB": 1.0}}, "top_over_its_two_ends_eV": {"r²SCAN": [0.11, 0.2]}, "top_over_the_lowest_form_eV": {"r²SCAN": 0.2}}, {"hop": 2, "between_forms": ["B", "C"], "atoms_that_move_A": [["B", 1.37]], "B_at_the_top": {"neighbours_A": {"Si": [1.98, 2.01, 2.01]}, "next_atom_beyond_those_A": 2.58, "Voronoi_volume_A3": 14.7, "moment_muB": 0.3}, "levels": {"r²SCAN": {"highest_filled": {"eV": 0.08, "share_near_the_defect": 0.49}, "lowest_empty": {"eV": 0.77, "share_near_the_defect": 0.31}, "cell_moment_muB": 1.0}, "HSE06": {"highest_filled": {"eV": 0.22, "share_near_the_defect": 0.51}, "lowest_empty": {"eV": 1.11, "share_near_the_defect": 0.33}, "cell_moment_muB": 1.0}}, "top_over_its_two_ends_eV": {"r²SCAN": [0.18, 0.08]}, "top_over_the_lowest_form_eV": {"r²SCAN": 0.27}}], "lowest_route_in_any_direction": {"hops_in_a_repeat": 4, "repeat_A": 3.85, "highest_hop": 2, "migration_barrier_eV": {"r²SCAN": 0.27, "HSE06": 0.32, "DD-PBE0": 0.39, "PBEsol": 0.73}}}], "at_the_boundary": [{"defect": "B as an interstitial, or on a site beside an interstitial Si atom", "searched": {"PET-MAD": {"starts": 267, "forms": 152, "paths": 642}, "r²SCAN": {"forms": 35, "paths": 45, "further_tops_looked_at": 109}}, "forms": [{"form": "A", "B": {"height_A": 0.65, "neighbours_A": {"Si": [1.92, 2.03, 2.03, 2.04]}, "next_atom_beyond_those_A": 3.41, "Voronoi_volume_A3": 15.3, "from_the_nearest_Si_site_A": 0.74, "moment_muB": 0.02}, "Si_atom_farthest_off_a_site": {"height_A": 0.25, "neighbours_A": {"B": [1.92], "Si": [2.31]}, "next_atom_beyond_those_A": 2.54, "Voronoi_volume_A3": 20.1, "from_the_nearest_Si_site_A": 1.29}, "B_to_that_A": 1.92, "host_atoms_well_off_their_sites": 1, "levels": {"r²SCAN": {"highest_filled": {"eV": -0.04, "share_near_the_defect": 0.43}, "lowest_empty": {"eV": 0.5, "share_near_the_defect": 0.45}, "cell_moment_muB": 1.0}, "HSE06": {"highest_filled": {"eV": 0.02, "share_near_the_defect": 0.45}, "lowest_empty": {"eV": 0.79, "share_near_the_defect": 0.47}, "cell_moment_muB": 1.0}}, "over_the_lowest_form_eV": {"r²SCAN": 0.0}}, {"form": "B", "B": {"height_A": 2.16, "neighbours_A": {"Si": [1.92, 2.03, 2.04, 2.06]}, "next_atom_beyond_those_A": 3.41, "Voronoi_volume_A3": 13.8, "from_the_nearest_Si_site_A": 0.63, "moment_muB": 0.04}, "Si_atom_farthest_off_a_site": {"height_A": 0.61, "neighbours_A": {"B": [1.92], "Si": [2.28, 2.57]}, "next_atom_beyond_those_A": 2.94, "Voronoi_volume_A3": 20.0, "from_the_nearest_Si_site_A": 1.41}, "B_to_that_A": 1.92, "host_atoms_well_off_their_sites": 1, "levels": {"r²SCAN": {"highest_filled": {"eV": -0.05, "share_near_the_defect": 0.31}, "lowest_empty": {"eV": 0.3, "share_near_the_defect": 0.32}, "cell_moment_muB": 1.0}}, "over_the_lowest_form_eV": {"r²SCAN": 0.06}}, {"form": "C", "B": {"height_A": 0.24, "neighbours_A": {"Si": [1.97, 1.98, 2.12]}, "next_atom_beyond_those_A": 2.63, "Voronoi_volume_A3": 18.1, "from_the_nearest_Si_site_A": 1.55, "moment_muB": 0.15}, "levels": {"r²SCAN": {"highest_filled": {"eV": 0.06, "share_near_the_defect": 0.33}, "lowest_empty": {"eV": 0.49, "share_near_the_defect": 0.32}, "cell_moment_muB": 1.0}}, "over_the_lowest_form_eV": {"r²SCAN": 0.46}}, {"form": "D", "B": {"height_A": 1.25, "neighbours_A": {"Si": [1.95, 2.0, 2.09, 2.1]}, "next_atom_beyond_those_A": 3.2, "Voronoi_volume_A3": 16.3, "from_the_nearest_Si_site_A": 1.56, "moment_muB": 0.34}, "levels": {"r²SCAN": {"highest_filled": {"eV": 0.08, "share_near_the_defect": 0.38}, "lowest_empty": {"eV": 0.76, "share_near_the_defect": 0.36}, "cell_moment_muB": 1.0}}, "over_the_lowest_form_eV": {"r²SCAN": 0.77}}, {"form": "E", "B": {"height_A": 1.3, "neighbours_A": {"Si": [1.99, 2.02, 2.06, 2.08]}, "next_atom_beyond_those_A": 3.31, "Voronoi_volume_A3": 16.3, "from_the_nearest_Si_site_A": 1.63, "moment_muB": 0.33}, "levels": {"r²SCAN": {"highest_filled": {"eV": 0.05, "share_near_the_defect": 0.41}, "lowest_empty": {"eV": 0.78, "share_near_the_defect": 0.35}, "cell_moment_muB": 1.0}}, "over_the_lowest_form_eV": {"r²SCAN": 0.83}}, {"form": "F", "B": {"height_A": 1.25, "neighbours_A": {"Si": [1.94, 1.99, 2.01, 2.16, 2.19]}, "next_atom_beyond_those_A": 3.52, "Voronoi_volume_A3": 13.4, "from_the_nearest_Si_site_A": 1.67, "moment_muB": 0.03}, "levels": {"r²SCAN": {"highest_filled": {"eV": 0.68, "share_near_the_defect": 0.39}, "lowest_empty": {"eV": 0.91, "share_near_the_defect": 0.21}, "cell_moment_muB": 1.0}}, "over_the_lowest_form_eV": {"r²SCAN": 0.94}}], "main_hops": [{"hop": 1, "between_forms": ["C", "F"], "atoms_that_move_A": [["B", 1.51], ["Si", 0.98]], "B_at_the_top": {"height_A": 1.31, "neighbours_A": {"Si": [1.9, 1.97, 2.11]}, "next_atom_beyond_those_A": 2.67, "Voronoi_volume_A3": 15.5, "moment_muB": 0.32}, "levels": {"r²SCAN": {"highest_filled": {"eV": 0.05, "share_near_the_defect": 0.46}, "lowest_empty": {"eV": 0.73, "share_near_the_defect": 0.39}, "cell_moment_muB": 1.0}, "HSE06": {"highest_filled": {"eV": 0.16, "share_near_the_defect": 0.48}, "lowest_empty": {"eV": 1.06, "share_near_the_defect": 0.4}, "cell_moment_muB": 1.0}}, "top_over_its_two_ends_eV": {"r²SCAN": [0.68, 0.2]}, "top_over_the_lowest_form_eV": {"r²SCAN": 1.14}}, {"hop": 2, "between_forms": ["one that isn't listed", "one that isn't listed"], "atoms_that_move_A": [["B", 2.26]], "B_at_the_top": {"height_A": 1.31, "neighbours_A": {"Si": [2.07, 2.08, 2.16, 2.19, 2.41]}, "next_atom_beyond_those_A": 2.76, "Voronoi_volume_A3": 16.4, "moment_muB": 0.11}, "levels": {"r²SCAN": {"highest_filled": {"eV": 0.34, "share_near_the_defect": 0.44}, "lowest_empty": {"eV": 0.67, "share_near_the_defect": 0.39}, "cell_moment_muB": 1.0}}, "top_over_the_lowest_form_eV": {"r²SCAN": 1.15}}, {"hop": 3, "between_forms": ["one that isn't listed", "one that isn't listed"], "atoms_that_move_A": [["B", 1.61], ["Si", 1.24]], "B_at_the_top": {"height_A": 1.5, "neighbours_A": {"Si": [1.94, 1.96, 1.96]}, "next_atom_beyond_those_A": 2.69, "Voronoi_volume_A3": 18.3, "moment_muB": 0.17}, "levels": {"r²SCAN": {"highest_filled": {"eV": 0.27, "share_near_the_defect": 0.59}, "lowest_empty": {"eV": 0.78, "share_near_the_defect": 0.45}, "cell_moment_muB": 1.0}, "HSE06": {"highest_filled": {"eV": 0.39, "share_near_the_defect": 0.61}, "lowest_empty": {"eV": 1.12, "share_near_the_defect": 0.49}, "cell_moment_muB": 1.0}}, "top_over_the_lowest_form_eV": {"r²SCAN": 1.17}}, {"hop": 4, "between_forms": ["D", "E"], "atoms_that_move_A": [["B", 1.37]], "B_at_the_top": {"height_A": 0.89, "neighbours_A": {"Si": [2.02, 2.05, 2.08, 2.21, 2.42]}, "next_atom_beyond_those_A": 2.67, "Voronoi_volume_A3": 14.6, "moment_muB": 0.18}, "levels": {"r²SCAN": {"highest_filled": {"eV": 0.44, "share_near_the_defect": 0.38}, "lowest_empty": {"eV": 0.81, "share_near_the_defect": 0.28}, "cell_moment_muB": 1.0}, "HSE06": {"highest_filled": {"eV": 0.61, "share_near_the_defect": 0.4}, "lowest_empty": {"eV": 1.17, "share_near_the_defect": 0.29}, "cell_moment_muB": 1.0}}, "top_over_its_two_ends_eV": {"r²SCAN": [0.44, 0.37]}, "top_over_the_lowest_form_eV": {"r²SCAN": 1.2}}], "lowest_route_along_[001]": {"hops_in_a_repeat": 8, "repeat_A": {"[001]": 5.44, "[1-50]": 0.0}, "highest_hop": 1, "migration_barrier_eV": {"r²SCAN": 1.14, "HSE06": 1.23, "DD-PBE0": 1.18, "PBEsol": 1.2}}, "lowest_route_along_[1-50]": {"hops_in_a_repeat": 26, "repeat_A": {"[001]": 0.0, "[1-50]": 13.88}, "highest_hop": 4, "migration_barrier_eV": {"r²SCAN": 1.2, "HSE06": 1.32, "DD-PBE0": 1.22, "PBEsol": 1.21}}}], "result": {"in the perfect crystal": {"migration_barrier_eV": {"r²SCAN": 0.27, "HSE06": 0.32, "DD-PBE0": 0.39, "PBEsol": 0.73}}, "along [001]": {"migration_barrier_eV": {"r²SCAN": 1.14, "HSE06": 1.23, "DD-PBE0": 1.18, "PBEsol": 1.2}}, "along [1-50]": {"migration_barrier_eV": {"r²SCAN": 1.2, "HSE06": 1.32, "DD-PBE0": 1.22, "PBEsol": 1.21}}, "segregation_energy_eV_negative_if_bound": {"r²SCAN": -1.61, "HSE06": -1.71, "DD-PBE0": -1.51, "PBEsol": -1.01}, "easiest_top_over_the_lowest_state_in_the_perfect_crystal_eV": {"r²SCAN": -0.47, "HSE06": -0.48, "DD-PBE0": -0.33, "PBEsol": 0.2}, "easiest_direction_less_the_perfect_crystal_eV": {"r²SCAN": 0.88, "HSE06": 0.92, "DD-PBE0": 0.79, "PBEsol": 0.48}, "agreement": "The methods agree on the sign. In r²SCAN, HSE06, DD-PBE0 and PBEsol the migration barrier is higher along the boundary. They span 0.44 eV, or 48% of the largest.", "with_the_segregation_energy_counted": {"about": "That difference plus the segregation energy is the change in the activation energy of the flux that this defect carries, while it's dilute and in equilibrium with the perfect crystal. A strongly bound one soon fills its sites, and then gains less. Another defect may carry more.", "easiest_direction_less_the_perfect_crystal_eV": {"r²SCAN": -0.74, "HSE06": -0.8, "DD-PBE0": -0.72, "PBEsol": -0.53}, "agreement": "The methods agree on the sign. In r²SCAN, HSE06, DD-PBE0 and PBEsol that flux has a lower activation energy along the boundary. They span 0.27 eV, or 34% of the largest."}, "log10_rates": {"about": "The common logarithm of (kT/h) exp(−E/kT), per second, with that migration barrier as E. The prefactor is assumed, and entropies and correlation are left out, so it may be off by a few powers of ten. It's for a defect that is already there.", "at_400_C": {"easiest direction": {"r²SCAN": 4.6, "HSE06": 3.9, "DD-PBE0": 4.3, "PBEsol": 4.2, "spread": 0.7}, "perfect crystal": {"r²SCAN": 11.1, "HSE06": 10.8, "DD-PBE0": 10.2, "PBEsol": 7.7, "spread": 3.4}}, "at_1000_C": {"easiest direction": {"r²SCAN": 8.9, "HSE06": 8.6, "DD-PBE0": 8.8, "PBEsol": 8.7, "spread": 0.3}, "perfect crystal": {"r²SCAN": 12.4, "HSE06": 12.2, "DD-PBE0": 11.9, "PBEsol": 10.5, "spread": 1.9}}}}, "structures": {"of": "B as an interstitial, or on a site beside an interstitial Si atom, at the boundary, relaxed in r²SCAN", "cell_A": [[10.8885, 0.0, 0.0], [5.4442, 13.8801, 0.0], [0.0, 0.0, 31.4618]], "boundary_at_z_A": 15.73, "symbols": "Si Si Si Si Si Si Si Si Si Si Si Si Si Si Si Si Si Si Si Si Si Si Si Si Si Si Si Si Si Si Si Si Si Si Si Si Si Si Si Si Si Si Si Si Si Si Si Si Si Si Si Si Si Si Si Si Si Si Si Si Si Si Si Si Si Si Si Si Si Si Si Si Si Si Si Si Si Si Si Si Si Si Si Si Si Si Si Si Si Si Si Si Si Si Si Si Si Si Si Si Si Si Si Si Si Si Si Si Si Si Si Si Si Si Si Si Si Si Si Si Si Si Si Si Si Si Si Si Si Si Si Si Si Si Si Si Si Si Si Si Si Si Si Si Si Si Si Si Si Si Si Si Si Si Si Si Si Si Si Si Si Si Si Si Si Si Si Si Si Si Si Si Si Si Si Si Si Si Si Si Si Si Si Si Si Si Si Si Si Si Si Si Si Si Si Si Si Si Si Si Si Si Si Si Si Si Si Si Si Si Si Si Si Si Si Si Si Si Si Si Si Si Si Si Si Si Si Si Si Si Si Si B", "lowest_form_A": [[5.05, 6.43, 0.22], [0.36, 10.15, 0.28], [4.03, 8.54, 0.52], [3.3, 4.96, 0.94], [0.46, 2.3, 1.01], [1.53, 6.3, 1.74], [2.56, 12.92, 1.99], [0.16, 5.98, 29.47], [1.19, 13.24, 29.72], [2.26, 9.24, 30.45], [4.87, 11.9, 30.52], [4.14, 1.6, 30.94], [2.37, 3.21, 31.18], [3.12, 13.37, 31.24], [10.49, 6.43, 0.22], [5.8, 10.15, 0.28], [9.47, 8.54, 0.52], [8.74, 4.96, 0.94], [5.91, 2.3, 1.01], [6.97, 6.3, 1.74], [8.01, 12.92, 1.99], [5.6, 5.98, 29.47], [6.64, 13.24, 29.72], [7.7, 9.24, 30.45], [10.32, 11.9, 30.52], [9.58, 1.6, 30.94], [7.81, 3.21, 31.18], [8.56, 13.37, 31.24], [0.86, 11.19, 2.31], [4.54, 3.69, 2.41], [2.95, 8.03, 2.61], [1.58, 1.04, 2.75], [4.43, 12.27, 3.32], [0.36, 5.3, 3.49], [1.77, 9.67, 3.84], [3.05, 2.57, 3.85], [4.36, 6.98, 4.29], [0.25, 0.05, 4.41], [3.15, 11.18, 4.98], [1.75, 4.21, 4.99], [0.33, 8.57, 5.37], [4.37, 1.59, 5.54], [1.69, 12.81, 5.95], [3.06, 5.89, 5.96], [0.33, 3.18, 6.57], [4.48, 10.12, 6.57], [1.67, 7.48, 7.0], [3.03, 0.48, 7.1], [4.41, 4.83, 7.56], [0.36, 11.76, 7.61], [3.08, 9.04, 8.12], [1.69, 2.07, 8.16], [0.29, 6.44, 8.62], [4.39, 13.31, 8.73], [1.76, 10.68, 9.15], [3.05, 3.72, 9.14], [0.34, 1.02, 9.77], [4.4, 7.99, 9.77], [1.63, 5.3, 10.16], [3.04, 12.24, 10.37], [4.46, 2.71, 10.74], [0.38, 9.62, 10.7], [2.96, 6.83, 11.28], [1.62, 13.83, 11.43], [0.3, 4.35, 11.86], [4.43, 11.12, 11.96], [3.06, 1.63, 12.23], [1.63, 8.45, 12.31], [4.29, 5.9, 12.98], [0.2, 12.79, 13.1], [1.8, 3.25, 13.3], [3.34, 9.63, 13.43], [5.18, 7.95, 13.74], [4.25, 0.66, 13.96], [3.19, 4.63, 14.7], [0.57, 1.98, 14.79], [1.32, 12.13, 15.11], [4.16, 10.21, 15.98], [2.37, 0.57, 15.5], [0.33, 7.37, 15.91], [5.11, 3.72, 16.0], [1.44, 5.33, 16.24], [1.95, 9.02, 16.42], [5.42, 11.8, 17.08], [3.91, 7.8, 17.34], [2.9, 0.99, 17.73], [4.6, 2.72, 18.05], [0.91, 10.22, 18.1], [2.51, 5.97, 18.31], [3.89, 12.9, 18.57], [1.02, 1.63, 19.05], [5.1, 8.65, 19.19], [3.68, 4.29, 19.53], [2.42, 11.31, 19.57], [1.1, 6.93, 20.02], [5.23, 13.88, 20.21], [2.31, 2.76, 20.69], [3.71, 9.68, 20.72], [5.12, 5.34, 21.1], [1.1, 12.3, 21.26], [3.76, 1.11, 21.66], [2.39, 8.0, 21.69], [5.12, 10.71, 22.3], [0.96, 3.78, 22.3], [3.77, 6.41, 22.74], [2.42, 13.4, 22.84], [1.07, 9.05, 23.33], [5.08, 2.13, 23.34], [2.36, 4.85, 23.85], [3.76, 11.8, 23.9], [5.14, 7.45, 24.36], [1.05, 0.58, 24.47], [3.68, 3.21, 24.88], [2.41, 10.14, 24.92], [5.1, 12.86, 25.5], [1.02, 5.89, 25.51], [3.81, 8.55, 25.94], [2.39, 1.65, 26.1], [0.97, 11.17, 26.48], [5.02, 4.25, 26.48], [2.48, 7.01, 27.05], [3.8, 0.05, 27.17], [5.13, 9.52, 27.62], [0.94, 2.74, 27.63], [2.36, 12.25, 27.97], [3.74, 5.34, 28.14], [1.14, 7.98, 28.71], [5.21, 1.09, 28.85], [3.62, 10.64, 29.05], [1.86, 4.26, 29.15], [6.31, 11.19, 2.31], [9.99, 3.69, 2.41], [8.4, 8.02, 2.61], [7.02, 1.04, 2.75], [9.87, 12.27, 3.32], [5.8, 5.3, 3.49], [7.22, 9.66, 3.83], [8.49, 2.57, 3.85], [9.81, 6.98, 4.3], [5.69, 0.05, 4.41], [8.59, 11.17, 4.98], [7.2, 4.22, 4.98], [5.77, 8.57, 5.36], [9.81, 1.59, 5.54], [7.14, 12.8, 5.95], [8.51, 5.89, 5.96], [5.78, 3.18, 6.56], [9.92, 10.12, 6.58], [7.11, 7.48, 7.0], [8.47, 0.49, 7.11], [9.86, 4.83, 7.56], [5.8, 11.76, 7.6], [8.49, 9.04, 8.12], [7.13, 2.09, 8.16], [5.74, 6.43, 8.62], [9.84, 13.32, 8.72], [7.17, 10.68, 9.17], [8.49, 3.74, 9.16], [5.78, 1.04, 9.76], [9.81, 7.99, 9.77], [7.07, 5.32, 10.19], [8.48, 12.23, 10.35], [9.91, 2.7, 10.74], [5.82, 9.64, 10.76], [8.36, 6.88, 11.32], [7.07, 13.81, 11.44], [5.76, 4.35, 11.89], [9.92, 11.14, 11.88], [8.52, 1.61, 12.24], [7.09, 8.55, 12.42], [9.7, 5.87, 12.95], [5.66, 12.77, 13.15], [7.27, 3.22, 13.32], [9.0, 9.61, 13.4], [10.68, 7.87, 13.69], [9.69, 0.62, 14.0], [8.62, 4.64, 14.72], [6.05, 1.93, 14.8], [6.85, 12.32, 15.22], [8.57, 10.68, 15.44], [7.78, 0.39, 15.49], [5.84, 7.52, 15.92], [10.54, 3.74, 16.01], [6.85, 5.36, 16.23], [7.62, 8.94, 16.68], [10.44, 11.63, 16.72], [9.36, 7.57, 17.47], [8.34, 0.96, 17.69], [10.02, 2.69, 18.03], [6.58, 10.21, 18.31], [7.91, 5.86, 18.33], [9.35, 12.88, 18.48], [6.49, 1.62, 19.05], [10.56, 8.6, 19.19], [9.11, 4.23, 19.56], [8.01, 11.34, 19.72], [6.51, 6.93, 20.0], [10.67, 13.86, 20.14], [7.76, 2.72, 20.72], [9.24, 9.65, 20.78], [10.56, 5.33, 21.08], [6.55, 12.31, 21.3], [9.21, 1.1, 21.72], [7.83, 8.0, 21.68], [10.62, 10.7, 22.35], [6.41, 3.77, 22.3], [9.21, 6.4, 22.72], [7.88, 13.43, 22.85], [6.48, 9.06, 23.29], [10.54, 2.15, 23.36], [7.81, 4.85, 23.85], [9.21, 11.8, 23.9], [10.58, 7.45, 24.35], [6.49, 0.57, 24.45], [9.12, 3.21, 24.9], [7.84, 10.15, 24.89], [10.55, 12.86, 25.5], [6.47, 5.88, 25.51], [9.24, 8.55, 25.92], [7.83, 1.65, 26.09], [6.42, 11.17, 26.47], [10.46, 4.26, 26.48], [7.92, 7.01, 27.04], [9.25, 0.05, 27.16], [10.56, 9.52, 27.61], [6.38, 2.74, 27.62], [7.81, 12.25, 27.97], [9.18, 5.35, 28.14], [6.59, 7.98, 28.71], [10.66, 1.09, 28.85], [9.07, 10.64, 29.04], [7.3, 4.26, 29.15], [2.47, 10.46, 15.08]], "top_of_the_easiest_route_A": [[5.05, 6.43, 0.22], [0.36, 10.15, 0.28], [4.03, 8.54, 0.52], [3.3, 4.96, 0.94], [0.46, 2.3, 1.01], [1.53, 6.3, 1.74], [2.56, 12.92, 1.99], [0.16, 5.98, 29.47], [1.19, 13.24, 29.72], [2.26, 9.24, 30.45], [4.87, 11.9, 30.52], [4.14, 1.6, 30.94], [2.37, 3.21, 31.18], [3.12, 13.37, 31.24], [10.49, 6.43, 0.22], [5.8, 10.15, 0.28], [9.47, 8.54, 0.52], [8.74, 4.96, 0.94], [5.91, 2.3, 1.01], [6.97, 6.3, 1.74], [8.01, 12.92, 1.99], [5.6, 5.98, 29.47], [6.64, 13.24, 29.72], [7.7, 9.24, 30.45], [10.32, 11.9, 30.52], [9.58, 1.6, 30.94], [7.81, 3.21, 31.18], [8.56, 13.37, 31.24], [0.87, 11.19, 2.31], [4.55, 3.69, 2.41], [2.96, 8.02, 2.61], [1.58, 1.04, 2.75], [4.43, 12.27, 3.31], [0.38, 5.29, 3.49], [1.79, 9.66, 3.83], [3.06, 2.56, 3.85], [4.38, 6.96, 4.3], [0.26, 0.04, 4.4], [3.16, 11.17, 4.97], [1.77, 4.2, 4.98], [0.36, 8.55, 5.36], [4.39, 1.59, 5.54], [1.72, 12.8, 5.94], [3.09, 5.87, 5.97], [0.36, 3.15, 6.56], [4.51, 10.11, 6.55], [1.7, 7.46, 7.0], [3.05, 0.48, 7.09], [4.44, 4.81, 7.59], [0.39, 11.75, 7.59], [3.12, 9.02, 8.09], [1.72, 2.08, 8.17], [0.34, 6.36, 8.58], [4.46, 13.31, 8.69], [1.8, 10.66, 9.12], [3.08, 3.7, 9.2], [0.38, 1.01, 9.78], [4.43, 8.0, 9.78], [1.67, 5.31, 10.19], [3.12, 12.21, 10.31], [4.48, 2.66, 10.82], [0.47, 9.48, 10.61], [2.98, 6.87, 11.31], [1.74, 13.83, 11.34], [0.35, 4.35, 11.88], [4.53, 11.16, 11.9], [3.13, 1.54, 12.36], [1.7, 8.52, 12.38], [4.29, 5.9, 12.99], [0.31, 12.55, 12.75], [1.83, 3.22, 13.34], [3.55, 9.65, 13.4], [5.26, 7.92, 13.73], [4.12, 0.71, 14.34], [3.16, 4.66, 14.73], [0.47, 2.08, 14.82], [3.02, 10.72, 15.42], [2.15, 0.69, 15.66], [0.38, 7.51, 15.96], [5.07, 3.82, 16.06], [1.4, 5.39, 16.26], [2.12, 8.98, 16.68], [4.95, 11.64, 16.73], [3.9, 7.64, 17.46], [2.84, 1.04, 17.83], [4.56, 2.75, 18.08], [0.9, 10.22, 18.2], [2.47, 5.91, 18.35], [3.85, 12.89, 18.49], [0.98, 1.68, 19.14], [5.08, 8.64, 19.2], [3.64, 4.27, 19.59], [2.39, 11.36, 19.6], [1.06, 6.93, 20.04], [5.16, 13.87, 20.17], [2.27, 2.77, 20.77], [3.68, 9.7, 20.72], [5.09, 5.36, 21.11], [1.05, 12.32, 21.28], [3.72, 1.12, 21.7], [2.36, 8.02, 21.69], [5.09, 10.72, 22.31], [0.92, 3.8, 22.34], [3.74, 6.43, 22.75], [2.38, 13.42, 22.85], [1.0, 9.07, 23.3], [5.06, 2.15, 23.36], [2.34, 4.87, 23.87], [3.72, 11.81, 23.9], [5.11, 7.47, 24.37], [1.02, 0.58, 24.46], [3.65, 3.22, 24.9], [2.37, 10.16, 24.9], [5.08, 12.86, 25.5], [1.0, 5.9, 25.53], [3.78, 8.56, 25.93], [2.37, 1.66, 26.1], [0.95, 11.18, 26.48], [5.0, 4.26, 26.49], [2.46, 7.02, 27.06], [3.79, 0.06, 27.17], [5.11, 9.52, 27.61], [0.92, 2.74, 27.63], [2.35, 12.25, 27.97], [3.73, 5.36, 28.14], [1.13, 7.99, 28.72], [5.2, 1.09, 28.85], [3.62, 10.64, 29.05], [1.86, 4.26, 29.15], [6.31, 11.19, 2.31], [9.99, 3.69, 2.41], [8.41, 8.02, 2.61], [7.03, 1.04, 2.75], [9.88, 12.27, 3.32], [5.82, 5.29, 3.48], [7.24, 9.66, 3.83], [8.51, 2.56, 3.85], [9.82, 6.97, 4.3], [5.71, 0.05, 4.41], [8.62, 11.16, 4.97], [7.21, 4.21, 4.98], [5.8, 8.55, 5.35], [9.83, 1.57, 5.53], [7.17, 12.8, 5.93], [8.53, 5.88, 5.96], [5.8, 3.18, 6.57], [9.95, 10.11, 6.56], [7.13, 7.47, 6.99], [8.5, 0.48, 7.1], [9.88, 4.78, 7.54], [5.84, 11.74, 7.58], [8.55, 9.02, 8.1], [7.16, 2.08, 8.16], [5.77, 6.43, 8.63], [9.86, 13.31, 8.7], [7.22, 10.66, 9.13], [8.52, 3.73, 9.16], [5.79, 1.03, 9.75], [9.87, 7.9, 9.71], [7.1, 5.32, 10.19], [8.51, 12.22, 10.32], [9.94, 2.7, 10.75], [5.89, 9.64, 10.75], [8.43, 6.86, 11.31], [7.12, 13.81, 11.46], [5.76, 4.36, 11.88], [9.95, 10.94, 11.68], [8.51, 1.66, 12.25], [7.15, 8.52, 12.4], [9.76, 5.89, 12.98], [5.67, 12.83, 13.14], [7.24, 3.27, 13.33], [9.03, 9.63, 13.39], [10.72, 7.91, 13.73], [9.67, 0.68, 14.0], [8.59, 4.7, 14.73], [6.0, 2.06, 14.85], [6.74, 12.39, 15.24], [8.62, 10.87, 15.35], [7.78, 0.64, 15.55], [5.84, 7.55, 15.95], [10.46, 3.83, 16.05], [6.84, 5.43, 16.26], [7.62, 9.04, 16.59], [10.42, 11.65, 16.83], [9.34, 7.66, 17.45], [8.33, 1.04, 17.77], [10.02, 2.76, 18.08], [6.34, 10.24, 18.11], [7.92, 5.94, 18.34], [9.28, 12.91, 18.52], [6.44, 1.66, 19.07], [10.5, 8.6, 19.24], [9.08, 4.28, 19.59], [7.81, 11.35, 19.59], [6.5, 6.95, 20.03], [10.62, 13.88, 20.17], [7.71, 2.76, 20.73], [9.1, 9.7, 20.72], [10.53, 5.35, 21.12], [6.49, 12.32, 21.28], [9.16, 1.11, 21.7], [7.79, 8.02, 21.7], [10.53, 10.73, 22.3], [6.37, 3.79, 22.32], [9.18, 6.43, 22.75], [7.83, 13.42, 22.84], [6.45, 9.07, 23.31], [10.5, 2.14, 23.36], [7.78, 4.86, 23.86], [9.17, 11.81, 23.9], [10.56, 7.47, 24.36], [6.46, 0.58, 24.47], [9.1, 3.22, 24.9], [7.81, 10.16, 24.9], [10.52, 12.86, 25.5], [6.45, 5.9, 25.52], [9.22, 8.56, 25.93], [7.81, 1.66, 26.1], [6.39, 11.18, 26.48], [10.44, 4.26, 26.48], [7.91, 7.01, 27.05], [9.23, 0.06, 27.17], [10.55, 9.53, 27.62], [6.37, 2.74, 27.63], [7.8, 12.25, 27.97], [9.17, 5.35, 28.14], [6.58, 7.99, 28.72], [10.65, 1.09, 28.85], [9.06, 10.64, 29.05], [7.3, 4.26, 29.15], [1.29, 12.43, 15.38], [-0.55, 12.78, 14.42]]}, "notes_on_the_results": {"doubts": ["For B as an interstitial, or on a site beside an interstitial Si atom, at the boundary: in PBEsol, its highest point along [1-50] has a filled level above the crystal's conduction edge, so the defect's own charge there may not be the cell's.", "For B as an interstitial, or on a site beside an interstitial Si atom, in the perfect crystal: in r²SCAN, HSE06, DD-PBE0 and PBEsol, its lowest form has a filled level above the crystal's conduction edge, so the defect's own charge there may not be the cell's.", "For B as an interstitial, or on a site beside an interstitial Si atom, in the perfect crystal: in DD-PBE0, the program doubts its electronic state at its lowest form."]}, "run_times": ["search for forms and paths on the learned potential PET-MAD, 3 runs (233 atoms): 25 to 9,643 s each on 16 vCPUs (Intel Xeon 6975P-C, Intel Xeon Platinum 8259CL).", "r²SCAN relaxations of forms, paths and saddles in the DFT code, 38 runs (233 atoms): 20 to 549 s each on one H100.", "search for forms and paths on the learned potential PET-MAD, 35 runs (217 to 233 atoms): 4 to 11,876 s each on 8 vCPUs (AMD EPYC, AMD EPYC 9755, Intel Xeon).", "force constants on the learned potential PET-MAD, from which DFT's optimiser starts, 13 runs (233 atoms): 91 to 464 s each on 8 vCPUs (AMD EPYC 9755).", "r²SCAN single point, with a search for lower electronic states, in the DFT code, 16 runs (216 to 233 atoms): 214 to 2,227 s each on 8 vCPUs (AMD EPYC, AMD EPYC 9755).", "HSE06 stresses of the perfect crystal, for its lattice, in the DFT code (2 atoms): 7 s on 16 vCPUs (AMD EPYC).", "HSE06 single point, with a search for lower electronic states, in the DFT code, 6 runs (216 to 233 atoms): 27 to 47 s each on one H100.", "r²SCAN electronic permittivity of the perfect crystal (2 atoms): 3 s on 16 vCPUs (AMD EPYC).", "DD-PBE0 stresses of the perfect crystal, for its lattice, in the DFT code (2 atoms): 12 s on 16 vCPUs (AMD EPYC).", "DD-PBE0 single point, with a search for lower electronic states, in the DFT code, 4 runs (233 atoms): 37 to 52 s each on one H100.", "PBEsol stresses of the perfect crystal, for its lattice, in the DFT code (2 atoms): 3 s on 16 vCPUs (AMD EPYC).", "PBEsol single point, with a search for lower electronic states, in the DFT code, 7 runs (216 to 233 atoms): 182 to 1,147 s each on 8 vCPUs (AMD EPYC, AMD EPYC 9755, Intel Xeon).", "DD-PBE0 single point, with a search for lower electronic states, in the DFT code, 4 runs (216 to 232 atoms): 27 to 37 s each on one H200.", "r²SCAN band edges of the perfect crystal (2 atoms): 3 s on 16 vCPUs (AMD EPYC).", "HSE06 band edges of the perfect crystal (2 atoms): 5 s on 16 vCPUs (AMD EPYC).", "DD-PBE0 band edges of the perfect crystal (2 atoms): 5 s on 16 vCPUs (AMD EPYC).", "PBEsol band edges of the perfect crystal (2 atoms): 3 s on 16 vCPUs (AMD EPYC).", "r²SCAN relaxations of forms, paths and saddles in the DFT code, 13 runs (217 atoms): 221 to 12,190 s each on 8 vCPUs (AMD EPYC, Intel Xeon).", "r²SCAN single point, with a search for lower electronic states, in the DFT code, in which at least one calculation stopped for want of memory (217 atoms): 717 s on 8 vCPUs (Intel Xeon).", "r²SCAN single point, with a search for lower electronic states, in the DFT code (217 atoms): 20 s on one H200.", "HSE06 single point, with a search for lower electronic states, in the DFT code, 2 runs (217 atoms): 22 to 25 s each on one H200.", "PBEsol single point, with a search for lower electronic states, in the DFT code, in which at least one calculation stopped for want of memory (217 atoms): 297 s on 8 vCPUs (AMD EPYC).", "PBEsol single point, with a search for lower electronic states, in the DFT code (217 atoms): 17 s on one H200."]}